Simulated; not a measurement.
{"property": "core-level binding energies and their shifts (XPS)", "surface": "bare Ge(100), with buckled dimers (p(2×2))", "species": "RuCp2 (bis(cyclopentadienyl)ruthenium), adsorbed whole. Its Ru is bonded to 1 Ge of the surface; 1 of its C is bonded to 1 Ge of the surface. Within the adsorbate 1 Ru–C bond opened.", "structure_from": "r²SCAN+rVV10 in our DFT code relaxed it, after a search with a learned potential. It's the lowest structure found in which the adsorbate stays whole, and its reactions, which may lead lower, weren't searched for. In that functional it lies at -1.31 eV from the clean slab and the free adsorbate.", "series": ["Core levels after adsorption of compounds of Ru on bare Ge(100), with buckled dimers (p(2×2)), changing the ligands", "Core levels after adsorption of the compounds MCp2 on bare Ge(100), with buckled dimers (p(2×2)), changing the central atom M", "Core levels after adsorption of RuCp2 on the bare (100) faces of group IV, changing the crystal", "Core levels after adsorption of RuCp2 on Ge(100), changing how the surface is ended"], "slab": "The slab was cut from the bulk crystal, with 7 atomic layers and an H-capped back. The lowest 2 layers and their H are held. Here its cell has 56 Ge, 26 H, Ru and 10 C in all, on 1.28 nm², which makes 0.78 of the added species per nm². The p(2×2) buckling stands in for the real face's closely related c(4×2).", "definition": "A binding energy is the energy that takes one electron out of that atom's core shell, with the other electrons relaxed and the nuclei held, as in the main line of an X-ray photoelectron spectrum (XPS). It counts from the clean face's vacuum level, with the substrate's own lines held where they are on the clean face, as spectra are aligned in practice. A measured spectrum counts from the sample's Fermi level, and so lies several eV lower, so it's the distances between the lines here, the substrate's included, that compare with one. A shift is this line less the other, so that a positive one is a higher binding energy. Its initial-state part is the change in the depth of the shell's Kohn–Sham level without a hole, and its final-state part is the rest, which is negative where the hole is better screened. Satellites, multiplets and vibrations are left out.", "method": "Plane-wave PAW DFT in VASP 6.6.1, in r²SCAN, HSE06 and PBEsol, all on that one structure, with a cutoff of 450 eV, real-space projectors, Gaussian smearing of 0.05 eV, a shifted 2×2 mesh, and the Coulomb kernel cut off across the vacuum. The PAW files are Ge_d, H, Ru and C. Each energy is the difference of two self-consistent total energies, with and without the hole (ΔSCF). The hole is spherical and has no spin, and the rest of the core is frozen. The runs have no spin. The electron leaves the slab. Our own classical correction turns the thin slab, with a hole in every cell, into a thick solid with one hole. It treats the hole as a charge in a layered dielectric (after Komsa and Pasquarello, Phys. Rev. Lett. 110, 095505, 2013), whose permittivity is the slab's own answer to a field in r²SCAN. With a hole the bands' fillings are held, with few or no empty bands, so VASP's warnings of too few bands and of their order are expected. The energy is minimised until a step gains under 3 meV, or for at most 16 steps (twice, if those still gain over 30), in PBEsol from the ground state's orbitals, and then in each other functional from the last one's. That aims at the state which grows out of the ground state, though where the hole pulls an empty level down, electrons can drift into it. Ge's 3d shell is in the valence, so a hole in its 3p shell stands in for one in 3d. HSE06 took one point of that mesh, plus r²SCAN's change from there to the whole mesh. Charges are Bader's, from critic2, and count the hole's own. They're only a rough guide to a shift, since a hole makes its atom's basin swell, and the border between two atoms of one element moves easily. So a species' gain of Bader electrons overstates what the hole draws from the slab, most of all where its atom is bonded to the surface. A bond here is a distance within about 0.4 Å of the sum of two covalent radii.", "scale": "The calculation gives only differences, so each functional is made to match one measured line of each element, which no shift depends on: Ru 3d5/2 at 280 eV from the Fermi level in ruthenium (as given by the X-Ray Data Booklet), with HSE06 made to match r²SCAN on RuCp2 gas instead; C 1s at 290.84 eV in CH4 gas (as given by Wang and Chong, 2025); Ge 3d5/2 at 36.85 eV in GeH4 gas (our estimate from the unresolved doublet's 36.9 eV in Perry and Jolly, 1973, on a later calibration). ", "known_errors": "Our lab check was on bare and ended faces of Si, Ge, diamond and SiC, small organic molecules on Si and Ge, and bare III–V faces. r²SCAN missed 31 measured shifts between two lines of one element in one sample by 0.12 eV on average, or 25% of their mean size (HSE06 by 0.12 eV and PBEsol by 0.14 eV), and by 0.6 at most, and had the right sign in 24 of the 25 of 0.2 eV or more. It missed 6 distances between lines of unlike elements by 0.17 eV on average, or 0.06% (HSE06 by 0.16 eV and PBEsol by 0.24 eV), and by 0.3 at most. In a change of those from one species or surface to another it missed by 0.23 eV, or 25% of the changes' mean size. That met our own marks. It had no case like this one, with such a species on this sort of substrate, so these values' errors may be larger. A transition metal's own line in a compound is less sure: r²SCAN missed 6 measured shifts of Ti, Cr, Fe and Co between gases by 0.45 eV on average, or 18% (HSE06 by 0.30 eV). The scale of Ru is set in a metallic crystal, and carries over to other materials less well. On such scales r²SCAN's binding energies of gases were off from measurements by -0.1 to +0.1 eV for Sn, -1.2 to -0.3 eV for Ti, -1.1 to -0.3 eV for Cr, +0.3 to +0.4 eV for Fe and +0.2 to +0.9 eV for Co (at most 0.3%), and no other element was tested. A distance between such a line and another element's has that error too, and shifts between like compounds should be surer. On the molecules by which we chose the PAW files, r²SCAN's shifts differed on average from those of all-electron PySCF, whose whole core relaxes, by 0.34 eV for Ru (5%; 3 molecules; 0.07 eV in the final-state part alone), 0.05 eV for C (1%; 10 molecules; 0.03 eV in the final-state part alone) and 0.04 eV for Ge (1%; 5 molecules; 0.10 eV in the final-state part alone). In tests on a few insulators and semiconductors, a line moved by 0.03 eV on average and 0.16 at most with the holes twice as far apart, at the same coverage (21 holes, in PBEsol); by 0.03 eV on average and 0.10 at most with a thicker slab (9 holes, in PBEsol); by 0.01 eV on average and 0.08 at most with a finer k-mesh (15 holes, in PBEsol); by 0.03 eV on average and 0.13 at most with a cutoff of 600 eV and exact projectors (9 holes, in r²SCAN). No shift of a surface species from a free molecule was checked against measurements, and such a one also has the error of the face's vacuum level. The lines are for this coverage, and include the field of the species in the other cells. In three PBEsol tests outside metals, a quarter of the coverage moved a line by 0.14 to 0.37 eV, or 14 to 27% of the species' change to the vacuum level. A line also depends on its structure: bonds 0.02 Å shorter moved one molecule's Hf 4f by 0.22 eV.", "doubts_on_the_structure": ["It counts as whole, but has 1 Ru–C bond stretched by over 18%, and so has gone part of the way to a reaction."], "substrate": {"about": "Its own lines are of a hole on one atom near the clean slab's middle, which is only 4 Å under its outermost atoms, moved by their initial-state shifts to the mean of that element's atoms there.", "binding_energy_eV": {"Ge 3d5/2": {"r²SCAN": 33.8, "HSE06": 33.82, "PBEsol": 33.82}}, "standard_deviation_of_those_atoms'_levels_in_r²SCAN_eV": {"Ge": 0.07}, "electronic_permittivity_in_the_slab's_middle_in_r²SCAN": 15.1, "change_of_the_vacuum_level_from_the_clean_face's_in_r²SCAN_eV": -1.08}, "lines": [{"line": "Ru 3d5/2", "atom": "Ru1", "which_is": "Ru in RuCp2, bonded to 9 C, and to Ge of the surface", "atoms_like_it_with_itself": 1, "bond_lengths_ang": {"C": "2.13 to 2.26", "surface Ge": [2.51]}, "height_over_the_clean_face's_outermost_heavy_atom_ang": 2.2, "binding_energy_eV": {"r²SCAN": 285.42, "HSE06": 285.37, "PBEsol": 285.26}, "shifts": [{"from": "free RuCp2's Ru bonded to 10 C", "eV": {"r²SCAN": -0.34, "HSE06": -0.4, "PBEsol": -0.45}, "initial-state_part_in_r²SCAN_eV": 1.67, "final-state_part_in_r²SCAN_eV": -2.01}], "in_r²SCAN": {"bader_charge_without_and_with_the_hole_e": [0.5, 0.21], "species'_gain_of_bader_electrons_with_the_hole": 0.46, "correction_for_the_hole's_images_already_included_eV": 2.69}}, {"line": "C 1s", "atom": "C2", "which_is": "C in RuCp2, bonded to H and 2 C, and to Ge of the surface", "atoms_like_it_with_itself": 1, "bond_lengths_ang": {"H": [1.1], "C": [1.52, 1.52], "surface Ge": [1.97]}, "height_over_the_clean_face's_outermost_heavy_atom_ang": 1.5, "binding_energy_eV": {"r²SCAN": 288.97, "HSE06": 289.0, "PBEsol": 289.06}, "shifts": [{"from": "free RuCp2's C bonded to H, 2 C and Ru", "eV": {"r²SCAN": -1.11, "HSE06": -1.17, "PBEsol": -1.16}, "initial-state_part_in_r²SCAN_eV": 0.82, "final-state_part_in_r²SCAN_eV": -1.93}], "in_r²SCAN": {"bader_charge_without_and_with_the_hole_e": [-0.25, -1.12], "species'_gain_of_bader_electrons_with_the_hole": 0.5, "correction_for_the_hole's_images_already_included_eV": 2.61}}, {"line": "C 1s", "atom": "C3", "which_is": "C in RuCp2, bonded to H, 2 C and Ru", "atoms_like_it_with_itself": 9, "bond_lengths_ang": {"H": [1.08], "C": [1.42, 1.44], "Ru": [2.22]}, "height_over_the_clean_face's_outermost_heavy_atom_ang": 1.7, "binding_energy_eV": {"r²SCAN": 289.69, "HSE06": 289.77, "PBEsol": 289.73}, "shifts": [{"from": "free RuCp2's C bonded to H, 2 C and Ru", "eV": {"r²SCAN": -0.39, "HSE06": -0.4, "PBEsol": -0.49}, "initial-state_part_in_r²SCAN_eV": 1.36, "final-state_part_in_r²SCAN_eV": -1.75}], "in_r²SCAN": {"bader_charge_without_and_with_the_hole_e": [-0.2, -1.22], "species'_gain_of_bader_electrons_with_the_hole": 0.28, "range_of_the_like_atoms'_initial-state_shifts_from_this_one_eV": [-0.37, 0.09], "correction_for_the_hole's_images_already_included_eV": 2.67}}, {"line": "Ge 3d5/2", "atom": "Ge4", "which_is": "surface Ge bonded to 3 Ge, and to C of the species", "atoms_like_it_with_itself": 1, "bond_lengths_ang": {"Ge": [2.44, 2.44, 2.44], "species C": [1.97]}, "height_over_the_clean_face's_outermost_heavy_atom_ang": -0.5, "binding_energy_eV": {"r²SCAN": 33.74, "HSE06": 33.78, "PBEsol": 33.77}, "shifts": [{"from": "the substrate's own line", "eV": {"r²SCAN": -0.06, "HSE06": -0.04, "PBEsol": -0.06}, "initial-state_part_in_r²SCAN_eV": -0.18, "final-state_part_in_r²SCAN_eV": 0.12}], "in_r²SCAN": {"bader_charge_without_and_with_the_hole_e": [0.37, 0.06], "correction_for_the_hole's_images_already_included_eV": 2.4}}, {"line": "Ge 3d5/2", "atom": "Ge5", "which_is": "surface Ge bonded to 3 Ge, and to Ru of the species", "atoms_like_it_with_itself": 1, "bond_lengths_ang": {"Ge": [2.44, 2.47, 2.47], "species Ru": [2.51]}, "height_over_the_clean_face's_outermost_heavy_atom_ang": -0.3, "binding_energy_eV": {"r²SCAN": 33.34, "HSE06": 33.38, "PBEsol": 33.43}, "shifts": [{"from": "the substrate's own line", "eV": {"r²SCAN": -0.46, "HSE06": -0.44, "PBEsol": -0.39}, "initial-state_part_in_r²SCAN_eV": -0.48, "final-state_part_in_r²SCAN_eV": 0.02}], "in_r²SCAN": {"bader_charge_without_and_with_the_hole_e": [0.11, -0.24], "correction_for_the_hole's_images_already_included_eV": 2.43}}], "agreement_of_the_functionals": {"shifts_whose_sign_they_agree_on": 4, "shifts_whose_sign_they_disagree_on": 0, "other_shifts_within_0.1_eV_of_zero_in_one_or_more": 1, "their_mean_span": "0.07 eV, or 15% of the shifts' mean size"}, "clean_face's_top_atoms'_binding_energies_in_r²SCAN_eV": ["Ge bonded to 3 Ge, 0.0 Å deep: 33.29", "Ge bonded to 4 Ge, 1.6 Å deep: 33.65", "Ge bonded to 3 Ge, 0.8 Å deep: 33.86"], "structure": {"about": "In Å, with z along the outward normal. The atoms with lines are numbered, and the rest of the species and the slab's nearest atoms follow.", "cell_ang": [[11.313, 0.0, 0.0], [0.0, 11.313, 0.0], [0.0, 0.0, 25.0]], "atoms": ["Ru1 0.00 0.00 0.00", "C2 -1.97 1.94 -0.69", "C3 1.96 -0.91 -0.51", "Ge4 -1.87 1.84 -2.66", "Ge5 -0.14 0.12 -2.50", "C -0.62 1.62 1.24", "C -1.63 0.60 1.24", "C -2.19 0.57 -0.06", "C -0.61 2.18 -0.07", "H 0.02 1.89 2.07", "H -1.88 -0.05 2.07", "H -2.99 -0.10 -0.34", "H -2.72 2.68 -0.37", "H 0.06 2.99 -0.35", "C 0.42 -2.03 0.81", "C 1.09 -1.06 1.61", "C 2.04 -0.37 0.80", "C 0.96 -1.94 -0.50", "H -0.35 -2.71 1.12", "H 0.90 -0.87 2.66", "H 2.70 0.42 1.12", "H 2.57 -0.62 -1.34", "H 0.68 -2.56 -1.34", "Ge -3.83 0.98 -3.83", "Ge -1.01 3.80 -3.83", "Ge -1.17 -1.76 -3.75", "Ge 1.73 1.14 -3.75", "Ge 1.14 4.56 -2.96", "Ge -4.59 -1.17 -2.96", "Ge -2.85 -2.80 -2.17", "Ge 2.77 2.81 -2.17", "Ge 3.68 7.61 -2.18", "Ge 1.94 6.71 -3.77", "Ge -6.74 -1.97 -3.77", "Ge -2.44 -0.43 -5.36", "Ge 0.40 2.41 -5.36"]}, "run_times": ["the ground state of a slab in VASP, in PBEsol and then r²SCAN, with its answer to a field (93 atoms): 1,245 s on 16 vCPUs (AMD EPYC).", "the ground state of a slab in VASP, in PBEsol and then r²SCAN and then HSE06 (93 atoms): 2,934 s on 16 vCPUs (AMD EPYC).", "a core hole of a slab in VASP, in PBEsol and then r²SCAN, 5 runs (93 atoms): 534 to 766 s each on 16 vCPUs (AMD EPYC, Intel Xeon).", "a core hole of a slab in VASP, in PBEsol and then r²SCAN and then HSE06, 5 runs (93 atoms): 1,458 to 2,357 s each on 16 vCPUs (AMD EPYC, Intel Xeon)."]}